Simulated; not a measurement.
{"formula": "LaAl3", "space_group": "P6_3/mmc", "property": "relaxed structure and ground state", "method": {"name": "r²SCAN", "program": "VASP 6.6.1", "in_general": "The crystal is relaxed with density functional theory in VASP, a plane-wave PAW code, using r²SCAN, a meta-GGA functional, with spin. DFT starts from a learned potential's guess (PET-MAD or PET-OMat) where that lies near the starting structure, and from the starting structure too where the guess goes far. A few collinear magnetic orders are tried wherever a moment survives, and the relaxation keeps the starting symmetry unless such an order lowers it. All this is at 0 K, for perfectly ordered crystals, without zero-point energy, spin–orbit coupling, a Hubbard U or long-range dispersion forces. VASP gives the energies, forces and stresses, and our own optimiser moves the atoms and the cell, with the stress corrected for the finite cutoff."}, "structure": {"cell": {"a": 6.733, "c": 4.57}, "sites": [["La", "2c", "1/3", "2/3", 0.25], ["Al", "6h", 0.8642, 0.7284, 0.25]], "relaxed_in": "r²SCAN", "starting_structure": "a calculated one from the Materials Project", "before_relaxation": {"space_group": "P6_3/mmc", "cell": {"a": 6.695, "c": 4.622}, "sites": [["La", "2c", "1/3", "2/3", 0.25], ["Al", "6h", 0.8645, 0.729, 0.25]]}}, "values": {"volume_Å3_per_atom": 22.43, "density_g_per_cm3": 4.07, "formation_energy_eV_per_atom": -0.483, "cohesive_energy_eV_per_atom": 4.17, "band_gap_eV": 0.0, "magnetic_order": "none"}, "notes_on_the_results": {"notes": ["Relaxed LaAl₃: space group P6_3/mmc, 8 atoms in the primitive cell, 22.43 Å³ per atom, 4.07 g/cm³", "Neighbours: La has 12 Al (6 at 3.24 and 6 at 3.39 Å) [distorted anticuboctahedron]. Al has 6 Al (2 at 2.74 and 4 at 2.78 Å) and 4 La (2 at 3.24 and 2 at 3.39 Å).", "Formation energy: −0.483 eV per atom, from double hcp La (space group P6_3/mmc) and fcc Al (space group Fm-3m).", "Cohesive energy: 4.17 eV per atom, from free atoms. The elements' own are La 3.93, Al 3.60.", "Magnetism: no moments survive from a start with parallel spins.", "Band gap (r²SCAN): none, so it is a metal. The density of states at the Fermi level, averaged over about 0.1 eV, is 0.38 per eV per atom."]}, "run_times": {"this_calculation": ["VASP, r²SCAN single point, 2 runs (8 atoms): 85 s (36 k-points, spin-polarised, light settings) and 1.7 min (324 k-points) on 4 vCPUs (AMD EPYC).", "The learned potential PET-OMat, finite-difference Hessian to precondition DFT's relaxation, 2 runs (8 atoms): 8 to 9 s each on 4 vCPUs (AMD EPYC).", "VASP, r²SCAN relaxation (8 atoms, 175 k-points, 5 steps): 6.0 min on 4 vCPUs (AMD EPYC).", "VASP, r²SCAN relaxation (8 atoms, 324 k-points, 4 steps): 2.7 min on 16 vCPUs (Intel Xeon).", "VASP, r²SCAN single point with band energies (8 atoms, 324 k-points, bands at 78 k-points): 4.2 min on 4 vCPUs (AMD EPYC).", "Together these used 98 vCPU-minutes."]}}